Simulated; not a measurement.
{"title": "On bare monoclinic HfO₂(-111), one Hf atom takes 4 CH₃COO", "sort": "removal by an acid", "process": "A model of a step in thermal atomic layer etching. Materials and reagents are varied systematically, so this pair needn't be a known or workable etch.", "surface": "bare monoclinic HfO₂(-111). The reacting atom is one of the top Hf atoms, chosen for its low coordination. It starts with 6 O as neighbours.", "notation": "Each energy is that of its equation's right side less the left, so it's negative where energy is released. What isn't in square brackets is a gas.", "series": [{"series": "On oxides, a metal atom takes 4 CH₃COO", "what_changes": "the surface", "here": "bare monoclinic HfO₂(-111)"}, {"series": "On bare monoclinic HfO₂(-111), one Hf atom takes 4 of an anionic ligand", "what_changes": "the ligand", "here": "CH₃COO"}, {"series": "On bare monoclinic HfO₂(-111), one Hf atom takes one CH₃COO after another", "what_changes": "their number", "here": 4}, {"series": "On oxides, a metal atom takes as many CH₃COO as its valence", "what_changes": "the surface", "here": "bare monoclinic HfO₂(-111)"}], "method": {"slab": "The slab was cut from the bulk crystal, with 3 trilayers, of which the lowest is held. Its back is bare and relaxed. For this record DFT relaxed all but the 36 held atoms of the slab's 108 (Hf₃₆O₇₂), in a periodic cell of 11.87 by 12.09 Å at 114° (1.31 nm²) that is 27.5 Å high.", "dft": "Plane-wave PAW DFT in our DFT code, with a cutoff of 570 eV (around which the plane waves fade out), the Γ point alone, Gaussian smearing of 0.02 eV and a dipole correction. Each gas is one molecule in a box, at the same cutoff. Structures were converged on r²SCAN+rVV10's own forces, to 0.03 eV/Å unless a doubt says otherwise, by our optimiser, in which a learned potential only chooses the next point. Each energy is then a single point with a search for lower electronic states, magnetic ones included. The values in HSE06-D3(BJ), rev-vdW-DF2, RPBE and ωB97M-V are such single points on r²SCAN+rVV10's structures, and not those methods' own minima or saddles. RPBE has no dispersion term, so can put a state that dispersion binds, as it does a large adsorbed molecule, far too high.", "search": "Each changed surface was searched with the potential PET-MAD-S 1.6, learned from r²SCAN without spin, with D3(BJ) added, in 528 to 672 relaxations from random starts, short hot dynamics, ligands placed anew, hops of anions and hops of protons. Only forms in which every ligand is whole and bonded to the reacting atom, and no other metal atom has moved by over 1.6 Å, were counted. Those counts include a deeper search, from new starts and with more moves of anions, for the surface with 3 CH₃COO on its Hf atom and 3 H on its O atoms, the surface with 4 CH₃COO on its Hf atom and 4 H on its O atoms and the surface without its Hf atom and with 4 H in its place. The vacancy was also searched without the limit on moves, which gained 0.1 eV at most. More starts were then made from these states' forms and their relatives' (with other ligands, or more or fewer, on this slab or a like one), and most were first relaxed and ranked with a second learned potential. Such a start led DFT to the given form of [the surface with 4 CH₃COO on its Hf atom and 4 H on its O atoms]. This record's counts and times leave out that ranking, and the starts that weren't kept. Molecules' shapes and spins were searched with the learned potential OrbMol-v2. DFT relaxed the lowest one or few of each, and its own lowest is given. A lower form may exist.", "crystal": "The bulk crystal is HfO₂ in the space group P2_1/c, relaxed in r²SCAN+rVV10, with a 4×4×4 mesh of k-points."}, "known_errors": ["This sort missed our check against whether acetylacetone etches oxide powders continuously, a little or not at all, which tests only an order. Over 9 cases, the energy of an atom's whole removal from one flat face in r²SCAN+rVV10 put 7 of 20 like pairs (35%) in the measured order, where the mark was 75% and chance gives 50%. So these energies alone don't tell which oxides an acid etches. No other acid was tested. Split afterwards, 4 of 6 pairs of one valence were right, but only 3 of the other 14. The likely reason is that these energies lack the entropy of the gas that is used up, and so favour a metal that takes more ligands.", "A search with twice the effort and another seed led DFT to a form of one of the changed surfaces over 0.1 eV lower in 11 of 46 repeated cases (by up to 1.33 eV). Those repeats were made without any deeper search. On halides, slabs with 1.5 to 2.1 times the atoms changed 12 cases' energies by 0.076 eV on average (2.1% of their mean size), and by at most 0.22. VASP, on the same structures and where it found the same total moments, changed 26 cases' energies by 0.035 eV on average (1.3% of their mean size), and by at most 0.18. A finer k-mesh changed 24 cases' energies by 0.007 eV on average (0.2% of their mean size), and by at most 0.08.", "With two or more ligands on the atom, one search alone can miss a far lower form. ", "Molecules and crystals passed our check of the changes between like cases, against measured or tabulated enthalpies, which include the vibrations that these energies lack. r²SCAN+rVV10's mean errors, with their shares of the enthalpies' mean size, were 0.17 eV (5%) for 19 sublimations of halides, 0.10 eV (9%) for 13 gaseous dimers and adducts, 0.31 eV (33%) for 9 gas reactions that each exchange two to four F for Cl (half of it from InF₃ alone) and 0.33 eV (35%) for 4 reactions that form gaseous acetylacetonates. In the first two groups its values mostly lie above the enthalpies. On r²SCAN+rVV10's structures the four shares were 4, 8, 50 and 52% in HSE06-D3(BJ); 11, 10, 39 and 46% in rev-vdW-DF2; 43, 42, 41 and 53% in RPBE; 4, 5, 35 and 24% in ωB97M-V.", "Energies are electronic ones, extrapolated to no smearing, with no zero-point, thermal or entropy terms and no spin–orbit coupling. They hold for this slab and coverage, and the slab's size wasn't varied for this case.", "These are differences between minima. No barrier was calculated, nor any decomposition of the ligands, and each gas is the one written molecule, though some would condense or form larger ones."], "values": [{"quantity": "energy to take up the last ligand from its acid", "definition": "[the surface with 3 CH₃COO on its Hf atom and 3 H on its O atoms] + CH₃COOH → [the surface with 4 CH₃COO on its Hf atom and 4 H on its O atoms]", "eV": {"r²SCAN+rVV10": -0.91, "HSE06-D3(BJ)": -0.77, "rev-vdW-DF2": -0.58, "ωB97M-V": -0.97}}, {"quantity": "energy for the atom to leave with its ligands", "definition": "[the surface with 4 CH₃COO on its Hf atom and 4 H on its O atoms] → [the surface without its Hf atom and with 4 H in its place] + Hf(CH₃COO)₄", "eV": {"r²SCAN+rVV10": 5.87, "HSE06-D3(BJ)": 5.91, "rev-vdW-DF2": 4.82, "ωB97M-V": 6.32}}, {"quantity": "energy of the whole removal from this site", "definition": "[the starting surface] + 4 CH₃COOH → [the surface without its Hf atom and with 4 H in its place] + Hf(CH₃COO)₄", "eV": {"r²SCAN+rVV10": -2.25, "HSE06-D3(BJ)": -1.74, "rev-vdW-DF2": -1.9, "RPBE": -1.33, "ωB97M-V": -2.09}, "agreement": "The 4 methods with dispersion agree on the sign, and span 0.51 eV, or 23% of r²SCAN+rVV10's value. RPBE, without dispersion, has the same sign as r²SCAN+rVV10."}, {"quantity": "energy of the whole removal from the bulk crystal", "definition": "[one Hf atom's share of the bulk crystal] + 4 CH₃COOH → Hf(CH₃COO)₄ + 2 H₂O", "eV": {"r²SCAN+rVV10": 0.25, "HSE06-D3(BJ)": 0.61, "rev-vdW-DF2": 0.27, "RPBE": -0.01, "ωB97M-V": 0.36}, "agreement": "The 4 methods with dispersion agree on the sign, and span 0.36 eV, or 144% of r²SCAN+rVV10's value."}], "notes": ["In the search for the surface with 3 CH₃COO on its Hf atom and 3 H on its O atoms, the learned potential met a form 0.24 eV below its own lowest, in which a ligand was no longer bonded to the reacting atom, and which DFT didn't calculate. That form was passed over, so the state may be metastable.", "With 3 CH₃COO, 1 of the surface's own O has changed site. That state's energy includes this, on which the methods can differ much.", "With 3 CH₃COO, a ligand is mainly bonded to a neighbouring Hf atom.", "In the search for the surface with 4 CH₃COO on its Hf atom and 4 H on its O atoms, the learned potential met a form 1.14 eV below the given one, in which a ligand was no longer bonded to the reacting atom, and which DFT didn't calculate. That form was passed over, so the state may be metastable.", "With 4 CH₃COO, 1 of the surface's own O has changed site. That state's energy includes this, on which the methods can differ much."], "states": {"about": "All of these are r²SCAN+rVV10's, unless a key names another method. An atom's number is its place in the cell, and a bonded neighbour is any atom within about 1.3 times the sum of the covalent radii. A slab's gap and edges are those of the whole thin slab at its k-points, surface states and underside included, so they aren't the material's own. Where a molecule has no bound empty level, its LUMO is a state of its box. The dipole is the whole cell's, and is positive where its positive end is on top. Numbers differ from state to state. Positions are those of the reacting atom, its ligands and their bonded neighbours, or of the atoms around a vacancy, with the vacuum along +z.", "each": [{"state": "the starting surface", "formula": "Hf₃₆O₇₂", "bonded_neighbours_Å": {"Hf99": "O106 1.97, O75 1.99, O96 2.11, O78 2.24, O102 2.26, O105 2.26"}, "bonds_that_tie_it_to_the_surface_Å": {"Hf99": [1.97, 1.99, 2.11, 2.24, 2.26, 2.26]}, "bader_charges_e": {"Hf99": 2.69}, "gap_eV": {"r²SCAN+rVV10": 4.56, "HSE06-D3(BJ)": 5.67}, "band_edges_from_the_vacuum_eV": {"r²SCAN+rVV10": {"highest_filled": -6.86, "lowest_empty": -2.3}, "HSE06-D3(BJ)": {"highest_filled": -7.54, "lowest_empty": -1.87}}, "dipole_e_Å": 0.0}, {"state": "the surface with 3 CH₃COO on its Hf atom and 3 H on its O atoms", "formula": "Hf₃₆C₆H₁₂O₇₈", "other_starts_relaxed_by_dft_lie_higher_by_eV": [0.0, 1.74, 1.84, 2.06], "bonded_neighbours_Å": {"Hf99": "O96 2.05, O105 2.12, O75 2.13, O78 2.14, O102 2.17, O125 2.24, O116 2.36", "H123": "O106 0.96", "H124": "O108 0.99", "H132": "O107 0.97"}, "bonds_that_tie_it_to_the_surface_Å": {"Hf99": [2.05, 2.12, 2.13, 2.14, 2.17]}, "ligands'_bonds_to_metal_atoms_Å": ["CH₃COO: O109–Hf89 2.33, C110–Hf89 2.68, O112–Hf89 2.28, O112–Hf99 2.82", "CH₃COO: O116–Hf82 2.19, O116–Hf99 2.36, O119–Hf88 2.27", "CH₃COO: O125–Hf99 2.24, O128–Hf93 2.20"], "rise_from_its_starting_place_Å": 0.05, "bader_charges_e": {"Hf99": 2.76, "O109": -1.28, "O112": -1.28, "O116": -1.31, "O119": -1.27, "O125": -1.27, "O128": -1.28, "sum over the ligands": -2.24}, "gap_eV": {"r²SCAN+rVV10": 4.27, "HSE06-D3(BJ)": 5.41}, "dipole_e_Å": 0.85}, {"state": "the surface with 4 CH₃COO on its Hf atom and 4 H on its O atoms", "formula": "Hf₃₆C₈H₁₆O₈₀", "other_starts_relaxed_by_dft_lie_higher_by_eV": [0.34, 0.58, 1.14, 1.16, 1.16], "bonded_neighbours_Å": {"Hf99": "9 O at 2.11 to 2.55", "H109": "O107 0.97", "H110": "O106 0.96", "H111": "O100 0.97", "H112": "O108 0.98"}, "bonds_that_tie_it_to_the_surface_Å": {"Hf99": [2.11, 2.13, 2.16, 2.19, 2.23]}, "ligands'_bonds_to_metal_atoms_Å": ["CH₃COO: O113–Hf89 2.32, C114–Hf89 2.68, O116–Hf89 2.29, O116–Hf99 2.55", "CH₃COO: O120–Hf99 2.40, O123–Hf93 2.17", "CH₃COO: O127–Hf82 2.19, O127–Hf99 2.34, O130–Hf88 2.25", "CH₃COO: O134–Hf92 2.12, O137–Hf99 2.48"], "rise_from_its_starting_place_Å": 0.24, "bader_charges_e": {"Hf99": 2.79, "O113": -1.27, "O116": -1.3, "O120": -1.27, "O123": -1.29, "O127": -1.31, "O130": -1.27, "O134": -1.29, "O137": -1.26, "sum over the ligands": -3.0}, "gap_eV": {"r²SCAN+rVV10": 4.3, "HSE06-D3(BJ)": 5.48}, "band_edges_from_the_vacuum_eV": {"r²SCAN+rVV10": {"highest_filled": -5.6, "lowest_empty": -1.3}, "HSE06-D3(BJ)": {"highest_filled": -6.3, "lowest_empty": -0.82}}, "dipole_e_Å": 0.92}, {"state": "CH₃COOH", "formula": "C₂H₄O₂", "bonded_neighbours_Å": {"H1": "O2 0.97"}, "bader_charges_e": {"H1": 0.59, "O5": -1.23}}, {"state": "the surface without its Hf atom and with 4 H in its place", "formula": "Hf₃₅H₄O₇₂", "other_starts_relaxed_by_dft_lie_higher_by_eV": [0.09, 0.2], "bonded_neighbours_Å": {"H108": "O96 0.98", "H109": "O75 0.97", "H110": "O105 0.96", "H111": "O107 0.96", "O75": "H109 0.97, Hf54 2.10, Hf82 2.17", "O105": "H110 0.96, Hf82 2.00", "O78": "Hf89 2.06, Hf57 2.10, Hf84 2.11", "O96": "H108 0.98, Hf88 2.06, Hf93 2.27", "O104": "Hf93 1.97, Hf84 1.97", "O101": "Hf89 2.02, Hf92 2.03"}, "gap_eV": {"r²SCAN+rVV10": 4.55, "HSE06-D3(BJ)": 5.66}, "dipole_e_Å": 0.05}, {"state": "Hf(CH₃COO)₄", "formula": "HfC₈H₁₂O₈", "bonded_neighbours_Å": {"Hf1": "8 O at 2.19 to 2.20, C24 2.56, C3 2.56, C17 2.56, C10 2.56"}, "bader_charges_e": {"Hf1": 2.75, "O2": -1.23, "O5": -1.25, "O9": -1.23, "O12": -1.25, "O16": -1.25, "O19": -1.23, "O23": -1.25, "O26": -1.24}, "homo_lumo_gap_eV": {"r²SCAN+rVV10": 5.31, "HSE06-D3(BJ)": 6.68}}, {"state": "H₂O", "formula": "H₂O", "bonded_neighbours_Å": {"H1": "O2 0.96"}, "bader_charges_e": {"H1": 0.57, "O2": -1.14}}]}, "run_times": ["r²SCAN+rVV10 relaxation in our DFT code, with the learned potential PET-MAD choosing the steps, 21 runs (108 to 140 atoms): 40 to 331 s each on 16 vCPUs (AMD EPYC, AMD EPYC 9755, Intel Xeon).", "r²SCAN+rVV10 single point in our DFT code, with a search for lower electronic states, 21 runs (108 to 140 atoms): 88 to 526 s each on 16 vCPUs (AMD EPYC, AMD EPYC 9755, Intel Xeon).", "search for low forms with the learned potential PET-MAD and D3(BJ), 10 runs (111 to 140 atoms): 1,165 to 6,594 s each on 16 vCPUs (AMD EPYC, Intel Xeon).", "search for low forms with the learned potential PET-MAD and D3(BJ), 2 runs (108 to 111 atoms): 1,807 to 2,414 s each on 32 vCPUs (AMD EPYC).", "rev-vdW-DF2 single point in our DFT code, with a search for lower electronic states, 5 runs (108 to 140 atoms): 42 to 147 s each on 16 vCPUs (AMD EPYC, AMD EPYC 9755).", "RPBE single point in our DFT code, with a search for lower electronic states, 5 runs (108 to 140 atoms): 43 to 111 s each on 16 vCPUs (AMD EPYC, AMD EPYC 9755, Intel Xeon).", "HSE06-D3(BJ) single point in our DFT code, with a search for lower electronic states, 3 runs (108 to 111 atoms): 19 to 24 s each on one H200.", "ωB97M-V single point in our DFT code, with a search for lower electronic states, 3 runs (108 to 111 atoms): 45 to 53 s each on one H200.", "HSE06-D3(BJ) single point in our DFT code, with a search for lower electronic states (132 atoms): 891 s on 16 vCPUs (Intel Xeon).", "ωB97M-V single point in our DFT code, with a search for lower electronic states (132 atoms): 2,036 s on 16 vCPUs (AMD EPYC).", "HSE06-D3(BJ) single point in our DFT code, with a search for lower electronic states (140 atoms): 24 s on one H100.", "ωB97M-V single point in our DFT code, with a search for lower electronic states (140 atoms): 65 s on one H100.", "search for a molecule's low forms with the learned potential OrbMol-v2, 3 runs (3 to 29 atoms): 8 to 193 s each on 8 vCPUs (AMD EPYC, Intel Xeon).", "r²SCAN+rVV10 relaxation of a molecule in our DFT code, with the learned potential OrbMol-v2 choosing the steps, 3 runs (3 to 29 atoms): 14 to 107 s each on 16 vCPUs (AMD EPYC).", "r²SCAN+rVV10 single point of a molecule in our DFT code, with a search for lower electronic states, 2 runs (3 to 8 atoms): 32 to 40 s each on 8 vCPUs (AMD EPYC).", "rev-vdW-DF2 single point of a molecule in our DFT code, with a search for lower electronic states, 2 runs (3 to 8 atoms): 18 to 25 s each on 8 vCPUs (AMD EPYC).", "RPBE single point of a molecule in our DFT code, with a search for lower electronic states, 2 runs (3 to 8 atoms): 11 to 12 s each on 8 vCPUs (AMD EPYC).", "HSE06-D3(BJ) single point of a molecule in our DFT code, with a search for lower electronic states, 2 runs (3 to 8 atoms): 20 to 28 s each on 8 vCPUs (AMD EPYC).", "ωB97M-V single point of a molecule in our DFT code, with a search for lower electronic states, 2 runs (3 to 8 atoms): 66 to 117 s each on 8 vCPUs (AMD EPYC).", "r²SCAN+rVV10 single point of a molecule in our DFT code, with a search for lower electronic states (29 atoms): 76 s on 16 vCPUs (AMD EPYC).", "rev-vdW-DF2 single point of a molecule in our DFT code, with a search for lower electronic states (29 atoms): 65 s on 16 vCPUs (AMD EPYC).", "RPBE single point of a molecule in our DFT code, with a search for lower electronic states (29 atoms): 38 s on 16 vCPUs (AMD EPYC).", "HSE06-D3(BJ) single point of a molecule in our DFT code, with a search for lower electronic states (29 atoms): 16 s on one H200.", "ωB97M-V single point of a molecule in our DFT code, with a search for lower electronic states (29 atoms): 49 s on one H200.", "r²SCAN+rVV10 single point of the bulk crystal in our DFT code, with a search for lower electronic states (12 atoms): 11 s on 16 vCPUs (AMD EPYC).", "rev-vdW-DF2 single point of the bulk crystal in our DFT code, with a search for lower electronic states (12 atoms): 7 s on 16 vCPUs (AMD EPYC).", "RPBE single point of the bulk crystal in our DFT code, with a search for lower electronic states (12 atoms): 6 s on 16 vCPUs (AMD EPYC).", "HSE06-D3(BJ) single point of the bulk crystal in our DFT code, with a search for lower electronic states (12 atoms): 18 s on one H100.", "ωB97M-V single point of the bulk crystal in our DFT code, with a search for lower electronic states (12 atoms): 25 s on one H200."]}